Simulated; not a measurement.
{"formula": "Sr2CaCl6", "space_group": "P4_2/mnm", "property": "orbital make-up of the electronic states", "method": {"name": "r²SCAN+rVV10, with Löwdin's projections of the states", "program": "our DFT code", "known_error": "In our tests on 61 crystals, our DFT code and VASP agreed within 0.05 eV on a centre and 1 point on a share nine times in ten, but another choice of orbitals often changes a share by 10 to 60% of itself, and typically moves a centre by 0.1 eV, or by 0.3 for an early metal's d and 0.7 for a metal's p."}, "notes": ["Our DFT code projects the states on free atoms' orbitals, made orthogonal by Löwdin's method, and our own script averages over energy, so counts and shares are approximate.", "A shell's centre is the mean energy of the middle 80% of its filled states, over all its element's atoms, and its marks are the means around their 10% and 90% points. Its count includes its share of the bonds, so a formally empty shell has one too.", "Energies are from the valence-band top, and states are counted down to −17 eV. A shell may have gaps between its marks, so its centre is a mean and needn't be a level. Weight in a distant band can pull a mark far out, and the centre too.", "The shares of the highest filled and the lowest empty state are means over any states that are degenerate with them. Those within 0.3 eV can differ, since a flatter band nearby can outweigh that state.", "The empty d shells of Sr and Ca are projected on for the shares, and not for the counts.", "The d shells of Sr and Ca are wide enough to take in part of the neighbours' states, so their weight in the filled states can be too high.", "The remaining notes are on the crystal's structure and ground state.", "The gap of a halide in r²SCAN+rVV10 is typically 25 to 35% too narrow, by our tests."], "caution": "Some of these results are doubtful; see the notes after them.", "values": {"filled_shells": {"Cl 3p": {"electrons_per_atom": 5.8, "centre_eV": -1.06, "lower_mark_eV": -1.9, "upper_mark_eV": -0.4}}, "shares_within_0.3_eV_of_the_valence_band_top_percent": {"Cl 3p": 99, "Sr 4d": 1}, "shares_within_0.3_eV_of_the_conduction_band_bottom_percent": {"Sr 4d": 15, "Ca 3d": 6, "Cl 3p": 2, "the rest": 77}, "shares_of_the_highest_filled_state_percent": {"Cl 3p": 100}, "shares_of_the_lowest_empty_state_percent": {"Sr 4d": 9, "Ca 3d": 3, "the rest": 87}}, "structure": {"cell": {"a": 6.568, "c": 13.038}, "sites": [["Sr", "4e", 0, 0, 0.3334], ["Ca", "2a", 0, 0, 0], ["Cl", "4f", 0.2949, 0.2949, 0], ["Cl", "8j", 0.308, 0.308, 0.3407]], "relaxed_in": "r²SCAN+rVV10", "starting_structure": "a calculated one from the Alexandria database"}, "ground_state": {"method": "r²SCAN+rVV10", "program": "our DFT code", "energy_above_hull_meV_per_atom": 60, "magnetic_order": "none"}, "notes_on_the_results": {"notes": ["The rest of the states lies in shells that aren't named, such as most elements' outer s, or in no orbital, as between the atoms. At the conduction-band bottom it is so large that the named shells are a poor description. Most metals' empty p shells aren't projected on, so their neighbours' counts and shares take in part of that weight."]}, "run_times": {"this_property": ["Our DFT code, r²SCAN+rVV10 single point with density of states, 2 runs (18 atoms, 48 k-points, 405-point k-mesh for the density of states): 12 to 21 s each on 16 vCPUs (AMD EPYC).", "Of these, the runs added for the analysis of the shells (methods run: r²SCAN+rVV10) used 5.6 vCPU-minutes.", "Of these, the runs added for the analysis of the band edges (methods run: r²SCAN+rVV10) used 3.2 vCPU-minutes.", "A calculation may also rest on runs that weren't added for it."]}}